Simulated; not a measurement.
{"series": "F in place of the O on the dangling bonds in a stack of amorphous HfO₂ on monolayer WS₂", "what_changes": "the site", "about": "These values are gathered from the members' own records, and the series may have further members that aren't given here. A pair of members is compared in the methods that have both. The methods disagree on it if two put it in opposite orders, each by more than any stated margin, and it's otherwise too close to tell if one is within that margin. Signs are counted likewise. A percentage is null where the mean size is within the margin. Agreement between methods doesn't show that they're right.", "quantities": [{"quantity": "the energy that passivation takes up, in eV, with atoms exchanged with their elements and the Fermi level at mid-gap in monolayer WS₂", "methods_and_checks": ["Plane-wave PAW DFT, with waves that fade out about a cutoff of 510 eV and end at 561, the one k-point (¼, ¼, ¼) and 0.01 eV of Gaussian smearing. The meta-GGA r²SCAN and the screened hybrid HSE06 each relaxed all the atoms, at a fixed lattice. In this stack r²SCAN has rVV10 and HSE06 has D3(BJ), and the others have no dispersion. In the model that corrects for periodic images, the sheet has its bulk crystal's permittivities over one layer's spacing, and a further 0.6 Å of vacuum, with smoothed edges, parts it from the insulator on each side. That width was fitted to the far atoms' potentials in 58 charged states of such stacks with glasses, and in five with h-BN. The learned potential PET-MAD proposed the forms. Each defect is in its lowest held charge, and a group such as OH is whole unless a note says otherwise. A layer's band edges are calculated apart, in the same functional on a k-mesh, and lined up by the potential at its inner atoms. They are the bulk material's, and lack a thin layer's confinement, though a monolayer's are those of the lone sheet. A crystal's have r²SCAN's shift from spin–orbit coupling, which nothing else has, and a glass's lie in the tails of its bands. Against 10 measured activation energies of H₂'s reaction with dangling bonds and of the H's loss, with zero-point terms, HSE06 was 0.35 eV off on average (16% of their size). That missed our marks, but beat predicting no change between like cases. The others' mean misses were: HISS 0.36 eV (17%), r²SCAN 0.39 eV (18%). At the Si and Ge of a channel, its barriers counted from H₂ in the gas were on average 0.33 eV too low (21%), and its energies to free an H atom 0.48 eV too high (18%). Some of the measured barriers count from H₂ dissolved in the oxide, which could move that first error by 0.1 eV (6%) either way. Those are all in Si, SiGe, SiC or SiO₂, and no other material's, passivant's or step's energy was checked. r²SCAN's anharmonic X–H stretches were on average 2.6% from 12 measured ones, some of them on free surfaces. That failed our check, as it did no better between like cases than predicting no change. Against 10 measured levels of dangling bonds at Si and SiC under SiO₂, HSE06 was 0.58 eV off on average (28% of the gap). That failed our check, as it did no better between like cases than predicting no change. On Si its +1/0 levels were on average 0.31 eV too low (28%), and its 0/−1 levels 0.13 eV too high (12%). On SiC those of a C adatom over a second-layer C, which may not be the measured centre, were 2.01 eV too high (62%). Against 46 measured levels of main-group defects in bulk crystals, placed in the middle of such stacks' channels, HSE06 gave a value for 43, and was 0.13 eV off on average (7% of the gap). That missed our marks, but beat predicting no change between like cases. Against 24 measured levels of transition metals placed likewise, HSE06 was 0.18 eV off on average (13% of the gap). That passed our check. Against 9 measured levels in insulators, which are less surely assigned, HSE06 gave a value for 7, and was 0.54 eV off on average (8% of the insulator's calculated gap), mostly too low. That missed our marks, but beat predicting no change between like cases. Against 36 measured valence offsets at insulators, HSE06 was 0.73 eV off on average (36% of their size), mostly too low. That missed our marks, but beat predicting no change between like cases. HSE06's isotropic hyperfine couplings were a median of 22% from 9 measured ones. That missed our marks, but beat predicting no change between like cases."], "members": [{"member": "a dangling bond on O, backed by one Hf, at H194, 2.0 Å into the amorphous HfO₂ from interface 1, monolayer WS₂ under amorphous HfO₂", "note": "At mid-gap HSE06 has the charge −1 when bare, and 0 with the passivant.", "HSE06": -3.13, "HISS": -3.39, "r²SCAN": -2.87}, {"member": "a dangling bond on O, backed by three Hf, at H191, 1.9 Å into the amorphous HfO₂ from interface 1, monolayer WS₂ under amorphous HfO₂", "note": "At mid-gap HSE06 has the charge −1 when bare, and 0 with the passivant.", "HSE06": -1.84, "HISS": -2.03, "r²SCAN": -1.66}, {"member": "a dangling bond on O, backed by three Hf, at H196, 1.5 Å into the amorphous HfO₂ from interface 2, monolayer WS₂ over amorphous HfO₂", "note": "At mid-gap HSE06 has the charge −1 when bare, and 0 with the passivant. Bare: In HSE06's charge +1 every held start rebonded, so that the defect left the site at which it was made, or spread into the glass. A level to a charge that stayed includes that rearrangement, which needn't be undone when the carrier returns.", "HSE06": -2.49, "HISS": -2.71, "r²SCAN": -2.34}, {"member": "a dangling bond on O, backed by two Hf, at H193, 1.2 Å into the amorphous HfO₂ from interface 1, monolayer WS₂ under amorphous HfO₂", "note": "At mid-gap HSE06 has the charge −1 when bare, and 0 with the passivant.", "HSE06": -2.05, "HISS": -2.31, "r²SCAN": -1.9}, {"member": "a dangling bond on O, backed by two Hf, at H197, 1.5 Å into the amorphous HfO₂ from interface 2, monolayer WS₂ over amorphous HfO₂", "note": "At mid-gap HSE06 has the charge −1 when bare, and 0 with the passivant.", "HSE06": -2.32, "HISS": -2.59, "r²SCAN": -2.18}, {"member": "a dangling bond on O, backed by two Hf, at H198, 1.4 Å into the amorphous HfO₂ from interface 2, monolayer WS₂ over amorphous HfO₂", "note": "At mid-gap HSE06 has the charge −1 when bare, and 0 with the passivant.", "HSE06": -2.48, "HISS": -2.73, "r²SCAN": -2.34}], "agreement": {"margin": 0.05, "all methods": {"on_each_member's_sign": {"agree": 6, "disagree": 0}, "on_each_pair's_order": {"agree": 14, "disagree": 0, "too_close_to_tell": 1}}, "HISS against HSE06": {"on_each_member's_sign": {"agree": 6, "disagree": 0}, "on_each_pair's_order": {"agree": 14, "disagree": 0, "too_close_to_tell": 1}, "mean_difference": -0.242, "mean_absolute_difference_as_percent_of_the_mean_size": 10.1, "mean_absolute_difference_in_changes_between_members_as_percent_of_their_mean_size": 6.7}, "r²SCAN against HSE06": {"on_each_member's_sign": {"agree": 6, "disagree": 0}, "on_each_pair's_order": {"agree": 14, "disagree": 0, "too_close_to_tell": 1}, "mean_difference": 0.17, "mean_absolute_difference_as_percent_of_the_mean_size": 7.1, "mean_absolute_difference_in_changes_between_members_as_percent_of_their_mean_size": 9.1}}}]}